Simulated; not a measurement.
{"property": "formation energy and charge levels of a defect in a 2D semiconductor or insulator", "host": "monolayer WSe₂ (2H)", "formula": "WSe2", "defect": "an adatom of P", "symbol": "P_ad", "series": ["Adatoms on monolayer WSe₂, with what is put in changing", "Monolayers with P as an adatom, with the host changing"], "method": "Plane-wave PAW DFT in our DFT code, on a free-standing monolayer that repeats only in its plane, with no symmetry and no vibrations. r²SCAN+rVV10 made 92 rough relaxations in a cell of 48 sites at one k-point, from different sites, remade bonds, random moves and net spins, and from the lowest neutral shapes among 120 relaxations in the learned potential PET-MAD and in another. r²SCAN+rVV10 relaxed the lowest few at each charge in the main cell of 108 sites at Γ, and HSE06, which has no dispersion here, relaxed the lowest few of those, and each charge's shape at the next. r²SCAN+rVV10 also tried HSE06's lowest. rev-vdW-DF2 relaxed only r²SCAN+rVV10's lowest, or failing that HSE06's. Each of these three functionals has its own lattice, which is held. Forces were brought under 0.025 eV/Å. The charges from −2 to +2 were tried. The screened hybrid is a single point on HSE06's structure. It is r²SCAN with a share of exact exchange that follows the sheet's calculated screening, from 6% at short range to 100% at long range. Spin–orbit coupling is only in the values that name it, which are single points with any moment along the normal. Each listed charge's lowest state in the main cell was tested by our DFT code's search for lower electronic states. A charged cell is corrected to a lone defect by our own form of the dielectric-slab correction (after Komsa and others, Phys. Rev. X 4, 031044), with r²SCAN+rVV10's static polarisabilities and the far atoms' potentials.", "lab_check_and_known_error": "This kind missed its lab check for levels, sites and ionisation energies, and passed it for the type of doping. The levels were measured by tunnelling in Mo and W dichalcogenides on substrates, while these sheets are free, and are themselves uncertain by 0.1 to 0.35 eV. With spin–orbit shifts added, HSE06's one-electron levels missed 21 measured depths by 0.30 eV on average (14% of the gap, against a mark of 10%), mostly by being shallower, and ordered 87% of clearly different pairs rightly. Its charge transition levels missed 12 by 0.29 eV (15%), the screened hybrid's by 0.27 (14%), and both ordered only 55% rightly. HSE06 had the measured type of doping in 24 of 26 cases, and the site, shape or spin in 10 of 14, some of them measured on thicker crystals, and two hosts' ionisation energies missed by 3% on average. Before doubtful measurements were set aside those were 25 of 29, 10 of 15 and, for three hosts, 6%. No formation energy was checked against a measurement. In r²SCAN+rVV10, and mostly in Mo and W dichalcogenides, a cell about twice as large moved formation energies and levels by 0.02 eV on average (under 1% of the mean energy or gap), though a shallow carrier's can move by 0.2. In that functional VASP repeated 49 formation energies to 0.02 eV on average (0.7% of their mean size), and 99 levels to under 0.01 eV (0.3% of the gap). In 59 cases from across this kind, a search with three times the starts found an HSE06 state that was over 0.1 eV lower (4% of a typical gap) at 10 of 195 charges, by up to 0.85 eV, though at none in a Mo or W dichalcogenide.", "definitions": "A defect counts as named while its guests stay near their sites and no other atom leaves its own by most of a bond. Other defects of the same atoms, such as swaps, weren't searched in full. Charge transition levels are thermodynamic, between the lowest shapes and spins found at each charge, and include the weakly screened energy of charging a sheet in vacuum. Of the band gaps, only the screened hybrid's and G₀W₀'s have that energy too, so a level just beyond another method's edge (a negative depth) can be inside a free sheet's gap. The screened hybrid's depths can be a few tenths of an eV too large, as its gap is mostly wider than G₀W₀'s and lacks spin–orbit coupling. A substrate or a dielectric would narrow the gap, and make donors and acceptors shallower. A carrier spreads over the cell if its mean weight on the outer half of the atoms is over 60% of that on all. A charge that is only such a carrier isn't counted, and a method that doesn't hold a charge has no value for its levels. A defect that is positive at mid-gap acts as a donor, and one that is negative as an acceptor, while a neutral one may still be a deep trap. There two charges are given where a level lies within 0.1 eV, and a neutral defect's spread carrier counts as given up. The screening length is 2π times the in-plane polarisability. One-electron levels are Kohn–Sham eigenvalues above that method's valence band, aligned by the far atoms with no charge correction. They're among the ten bands on either side of the last filled one, less those that spread over the cell. Without spin or spin–orbit coupling each holds two electrons. HSE06's solid reservoirs have r²SCAN+rVV10's cells, which are scaled to its own minimum unless they hold layers, chains or molecules. In a limit that is rich in one of the host's elements, the monolayer sets the other's, and no further compound is considered. A method in which the monolayer is unstable against its elements has no such limits. Heights count from the bent sheet, and nearest atoms are in Å from the defect's middle, with z along the normal. Moments are Hirshfeld's. A small v is a vacancy.", "notes": ["In HSE06 and r²SCAN+rVV10 neutral P_ad is metastable, since the same atoms are lower as another defect, which is described at the end. No barrier between them was calculated, and no other neutral value is of that form.", "At the charge +2, HSE06 didn't hold a further hole at the defect.", "At the charge -2, r²SCAN+rVV10 didn't hold a further electron at the defect."], "host_values": {"lattice_constants_Å": {"HSE06": [3.287], "r²SCAN+rVV10": [3.299], "rev-vdW-DF2": [3.304]}, "bonds_in_HSE06_Å": {"W–Se": [2.52]}, "band_gap_eV": {"HSE06": 2.08, "screened hybrid": 2.58, "r²SCAN+rVV10": 1.7, "rev-vdW-DF2": 1.6, "r²SCAN+rVV10 with spin–orbit coupling": 1.41, "G₀W₀ from r²SCAN, on HSE06's structure": 2.35}, "valence_band_from_the_vacuum_eV": {"HSE06": -5.47, "screened hybrid": -5.77, "r²SCAN+rVV10": -5.34, "rev-vdW-DF2": -5.31, "r²SCAN+rVV10 with spin–orbit coupling": -5.09}, "static_screening_length_in_r²SCAN+rVV10_Å": 44.1, "formation_energy_eV_per_formula_unit": {"HSE06": -1.94, "r²SCAN+rVV10": -1.62, "rev-vdW-DF2": -1.48}}, "formation_energy_when_neutral_eV": {"caution": "Some of these results are doubtful; see the notes after them.", "from black P": {"HSE06": 3.26, "r²SCAN+rVV10": 3.18, "rev-vdW-DF2": 3.12}, "notes_on_the_results": {"caution": ["At the charge 0 the same atoms were 2.1 eV lower as another defect, in HSE06, which isn't counted."]}}, "energy_released_as_the_free_neutral_atom_joins_the_sheet_eV": {"HSE06": 0.08, "r²SCAN+rVV10": 0.36, "rev-vdW-DF2": 0.52}, "charge_with_the_Fermi_level_at_mid_gap": {"HSE06": "0", "screened hybrid": "0", "r²SCAN+rVV10": "0", "rev-vdW-DF2": "0"}, "charges_stable_within_the_gap": {"HSE06": [1, 0, -1], "screened hybrid": [1, 0, -1]}, "charge_transition_levels": [{"transition": "(+1/0)", "caution": "Some of these results are doubtful; see the notes after them.", "from_the_vacuum_eV": {"HSE06": -5.25, "screened hybrid": -5.29, "r²SCAN+rVV10": -5.3, "rev-vdW-DF2": -5.34, "r²SCAN+rVV10 with spin–orbit coupling": -5.27}, "above_the_valence_band_eV": {"HSE06": 0.22, "screened hybrid": 0.48, "r²SCAN+rVV10": 0.05, "rev-vdW-DF2": -0.03, "r²SCAN+rVV10 with spin–orbit coupling": -0.18}, "below_the_conduction_band_eV": {"HSE06": 1.86, "screened hybrid": 2.1, "r²SCAN+rVV10": 1.66, "rev-vdW-DF2": 1.63, "r²SCAN+rVV10 with spin–orbit coupling": 1.59}, "notes_on_the_results": {"caution": ["At the charge 0 the same atoms were 2.1 eV lower as another defect, in HSE06, which isn't counted."]}}, {"transition": "(0/-1)", "caution": "Some of these results are doubtful; see the notes after them.", "from_the_vacuum_eV": {"HSE06": -3.71, "screened hybrid": -3.79, "r²SCAN+rVV10": -3.86, "rev-vdW-DF2": -4.07, "r²SCAN+rVV10 with spin–orbit coupling": -3.87}, "above_the_valence_band_eV": {"HSE06": 1.76, "screened hybrid": 1.98, "r²SCAN+rVV10": 1.48, "rev-vdW-DF2": 1.25, "r²SCAN+rVV10 with spin–orbit coupling": 1.22}, "below_the_conduction_band_eV": {"HSE06": 0.31, "screened hybrid": 0.6, "r²SCAN+rVV10": 0.22, "rev-vdW-DF2": 0.35, "r²SCAN+rVV10 with spin–orbit coupling": 0.19}, "notes_on_the_results": {"caution": ["At the charge 0 the same atoms were 2.1 eV lower as another defect, in HSE06, which isn't counted."]}}], "agreement_of_the_methods": "HSE06, r²SCAN+rVV10 and rev-vdW-DF2 agree on the sign of the formation energy from the elements, and span 0.14 eV, or 4% of the largest. HSE06, screened hybrid, r²SCAN+rVV10 and rev-vdW-DF2 agree on its charge at mid-gap. From the vacuum, the 4 functionals' (+1/0) levels span 0.09 eV, or 4% of HSE06's gap. From the vacuum, the 4 functionals' (0/-1) levels span 0.36 eV, or 17% of HSE06's gap.", "states": [{"charge": 1, "method": "HSE06", "net_spin_μB": 2, "structure": "One P lies 2.14 Å beyond the sheet's outer plane of atoms, in line with a site of Se along the normal, with 1 Se at 2.23 Å.", "largest_moments_μB": ["P 1.60", "Se 0.09", "W 0.06", "W 0.06", "W 0.06"], "Bader_charges_e": ["P +0.34"], "one_electron_levels_in_the_gap_eV": {"HSE06": ["1.82: up, empty, 38% on W, 36% on Se, 26% on P", "0.74 (×2): down, empty, 67% on P, 16% on Se, 16% on W", "2.02: down, empty, 43% on W, 40% on Se, 16% on P"], "r²SCAN+rVV10 with spin–orbit coupling": ["0.16: empty", "0.20: empty", "1.24: empty"]}, "charge_correction_eV": 0.81, "nearest_atoms": ["P 0.00 0.00 3.81", "Se 0.00 0.00 1.58", "Se 3.32 0.00 1.68", "Se 1.66 -2.87 1.68", "Se 1.66 2.87 1.68", "Se -1.66 -2.87 1.68", "Se -3.32 0.00 1.68", "Se -1.66 2.87 1.68"]}, {"charge": 0, "method": "HSE06", "net_spin_μB": 1, "structure": "One P lies 2.14 Å beyond the sheet's outer plane of atoms, in line with a site of Se along the normal, with 1 Se at 2.19 Å.", "largest_moments_μB": ["P 0.81", "W 0.09", "Se 0.05"], "Bader_charges_e": ["P +0.00"], "one_electron_levels_in_the_gap_eV": {"HSE06": ["0.26: up, filled, 59% on P, 23% on W, 18% on Se", "0.52: down, filled, 65% on P, 18% on W, 17% on Se", "1.70: down, empty, 49% on P, 26% on W, 24% on Se"], "r²SCAN+rVV10 with spin–orbit coupling": ["0.12: filled", "0.33: filled", "0.99: empty"]}, "nearest_atoms": ["P 0.00 0.00 3.79", "Se 0.00 0.09 1.60", "Se -1.65 -2.77 1.67", "Se 1.65 -2.77 1.67", "Se -3.28 0.08 1.67", "Se 3.29 0.09 1.67", "Se -1.65 2.93 1.66", "Se 1.65 2.93 1.66"], "next_states_found": [{"higher_by_eV": {"HSE06": 0.05}, "net_spin_μB": 3, "structure": "One P lies 3.45 Å beyond the sheet's outer plane of atoms, in a hollow, with 3 Se at 3.94 Å. No covalent bond's length joins the P to the sheet."}]}, {"charge": -1, "method": "HSE06", "net_spin_μB": 0, "structure": "One P lies 2.10 Å beyond the sheet's outer plane of atoms, in line with a site of Se along the normal, with 1 Se at 2.11 Å.", "Bader_charges_e": ["P -0.15"], "one_electron_levels_in_the_gap_eV": {"HSE06": ["1.04 (×2): filled, 59% on P, 22% on W, 20% on Se"], "r²SCAN+rVV10 with spin–orbit coupling": ["0.75 (×4): filled"]}, "charge_correction_eV": 0.88, "nearest_atoms": ["P 0.00 0.00 3.74", "Se 0.00 0.00 1.63", "Se 1.64 2.82 1.65", "Se 3.26 0.01 1.65", "Se -1.64 2.82 1.65", "Se -1.63 -2.83 1.65", "Se -3.26 0.01 1.65", "Se 1.63 -2.83 1.65"]}], "lowest_neutral_shapes_of_the_search": [{"method": "r²SCAN+rVV10, roughly, in the small cell", "above_the_lowest_eV": 0.0, "net_spin_μB": 1, "structure": "One P lies 2.12 Å beyond the sheet's outer plane of atoms, in line with a site of Se along the normal, with 1 Se at 2.18 Å."}, {"method": "r²SCAN+rVV10, roughly, in the small cell", "above_the_lowest_eV": 0.19, "net_spin_μB": 3, "structure": "One P lies 3.03 Å beyond the sheet's outer plane of atoms, in a hollow, with 3 Se at 3.58 Å. No covalent bond's length joins the P to the sheet."}, {"method": "r²SCAN+rVV10, roughly, in the small cell", "above_the_lowest_eV": 0.68, "net_spin_μB": 1, "structure": "One P lies 2.58 Å beyond the sheet's outer plane of atoms, in a hollow, with 3 Se at 3.20 (×2) and 3.22 Å. No covalent bond's length joins the P to the sheet."}], "the_same_neutral_atoms_as_another_defect": {"lower_by_eV": {"HSE06": 2.11, "r²SCAN+rVV10": 2.14}, "method": "HSE06", "net_spin_μB": 1, "structure": "One Se lies 1.92 Å outwards and 0.07 Å sideways from a site of Se, with 1 P at 2.13 Å. From it, that site's other neighbours are 3 W at 4.06, 4.08 and 4.10 Å. One P lies 0.21 Å inwards and 0.05 Å sideways from a site of Se, with 1 Se at 2.13 Å and 3 W at 2.39, 2.42 and 2.45 Å."}, "run_times": ["r²SCAN+rVV10 single point in our DFT code (48 atoms): 18 s on 4 vCPUs (AMD EPYC).", "r²SCAN+rVV10 rough relaxations of the search, up to eight in turn, in our DFT code, 17 runs (49 atoms): 47 to 23,023 s each on 4 vCPUs (AMD EPYC, Intel Xeon).", "relaxations with a learned potential, and not DFT (49 atoms): 8 s on one shared H100.", "relaxations with the learned potential PET-MAD, and not DFT (49 atoms): 54 s on 16 vCPUs (Intel Xeon).", "r²SCAN+rVV10 single point in our DFT code, 5 runs (108 to 109 atoms): 34 to 140 s each on 16 vCPUs (AMD EPYC, Intel Xeon).", "r²SCAN+rVV10 relaxation in our DFT code, 12 runs (109 atoms): 91 to 338 s each on 16 vCPUs (AMD EPYC, Intel Xeon).", "HSE06 single point in our DFT code (108 atoms): 14 s on one H200.", "HSE06 relaxation in our DFT code, 5 runs (109 atoms): 207 to 1,264 s each on 16 vCPUs (AMD EPYC, Intel Xeon).", "HSE06 relaxation in our DFT code (109 atoms): 16 s on one H200.", "r²SCAN+rVV10 search for a lower electronic state in our DFT code, 5 runs (109 atoms): 299 to 942 s each on 16 vCPUs (AMD EPYC, Intel Xeon).", "HSE06 search for a lower electronic state in our DFT code, 4 runs (109 atoms): 33 to 73 s each on one H200.", "screened hybrid single point in our DFT code (108 atoms): 24 s on one H100.", "screened hybrid single point with a search for a lower electronic state in our DFT code, 3 runs (109 atoms): 42 to 174 s each on one H200.", "rev-vdW-DF2 single point in our DFT code (108 atoms): 27 s on 16 vCPUs (AMD EPYC).", "rev-vdW-DF2 relaxation with a search for a lower electronic state in our DFT code, 3 runs (109 atoms): 62 to 455 s each on 16 vCPUs (AMD EPYC, Intel Xeon).", "r²SCAN+rVV10 spin–orbit single point in our DFT code (108 atoms): 14 s on one H100.", "r²SCAN+rVV10 spin–orbit single point with a search for a lower electronic state in our DFT code, 3 runs (109 atoms): 18 to 64 s each on one H200.", "HSE06 search for a lower electronic state in our DFT code (109 atoms): 38 s on one H100."]}